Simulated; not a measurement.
{"formula": "V5Co", "space_group": "Cmmm", "property": "plasma frequency and Fermi velocity", "method": {"name": "r²SCAN", "program": "The DFT code and BoltzTraP2 26.3.1", "known_error": "In our tests on 28 metals, its plasma frequencies missed the measured ones by 13% in the median and were mostly too high, most of all in the magnets Fe and FeSn, at 1.7 and 2.6 times the measured."}, "notes": ["BoltzTraP2 interpolated the bands from 1156 irreducible k-points. The sums over the Fermi surface are at 300 K, without spin–orbit coupling. The plasma frequency is Drude's, unscreened. All electrons are taken to have one mean free path λ, which isn't calculated. Correlations that make electrons heavier are left out.", "These are the figures of the magnetic order that is given, and can change much with that order.", "The remaining notes are on the crystal's structure and ground state.", "r²SCAN puts the magnetic metals Cr, Fe and Co too low in energy beside many of their compounds, so one that has been made can seem unstable, most of all where that element is among its competing phases.", "r²SCAN can give a metal moments that are too large, or that the real one lacks, and can choose the wrong order."], "structure": {"cell": {"a": 2.953, "b": 12.288, "c": 4.201}, "sites": [["V", "2a", 0, 0, 0], ["V", "4i", 0, 0.3331, 0], ["V", "4j", 0, 0.1631, 0.5], ["Co", "2c", 0.5, 0, 0.5]], "relaxed_in": "r²SCAN", "starting_structure": "a calculated one from the Alexandria database"}, "values": {"plasma_frequency_eV": 4.88, "rms_fermi_velocity_1e5_m_per_s": 3.58, "resistivity_times_mean_free_path_1e-16_ohm_m2": 8.18, "lowest_plasma_frequency_eV": 3.82, "highest_plasma_frequency_eV": 5.6, "resistivity_times_mean_free_path_along_best_axis_1e-16_ohm_m2": 6.1, "resistivity_times_mean_free_path_along_worst_axis_1e-16_ohm_m2": 12.5, "spin_polarisation_of_current_percent": -11}, "ground_state": {"method": "r²SCAN", "program": "dft", "energy_above_hull_meV_per_atom": 22, "magnetic_order": "ferrimagnetic"}, "notes_on_the_results": {"notes": ["The plasma frequency is 5.60 eV along a, 5.04 along c and 3.82 along b, with a root mean square of 4.88.", "The resistivity times λ is 6.10 × 10⁻¹⁶ Ω m² along a, 8.15 along c and 12.5 along b, with a harmonic mean of 8.18.", "The mean plasma frequency is 3.26 eV for the majority spin and 3.63 eV for the minority spin, which add in squares. In these sums the two spins have 0.58 and 0.32 states per eV and atom, with root-mean-square velocities of 2.98 and 4.49 × 10⁵ m/s. With one relaxation time, the current's spin polarisation is 11%, in favour of the minority spin."]}, "run_times": {"this_property": ["r²SCAN single point with band energies, 6 runs (6 atoms, 1,120 k-points, spin-polarised): from 12 s (bands at 170 k-points) to 18 s (bands at 491 k-points) on 16 vCPUs (AMD EPYC), summing to 87 s.", "BoltzTraP2, band interpolation and Boltzmann transport, 3 runs (6 atoms): from 8 s (15 bands, 170 irreducible k-points) to 13 s (17 bands, 1,156 irreducible k-points) on 4 vCPUs (Intel Xeon), summing to 29 s.", "Together these used 25 vCPU-minutes."]}}